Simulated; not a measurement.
{"formula": "RbUTeSe", "space_group": "R3m", "property": "band gap", "method": {"name": "HSE06, without phonons or spin–orbit coupling", "program": "dft", "known_error": "We have no test on such magnets, and in our tests on four magnetic dioxides of actinides HSE06 missed the measured gap by 0.3 eV on average."}, "notes": ["Spin–orbit coupling, which is left out, splits the 5f bands of uranium, and may change this gap markedly.", "HSE06 with spin–orbit coupling isn't set up here for magnets.", "Coordinates of k are in the reciprocal axes of the conventional cell.", "The remaining notes are on the crystal's structure and ground state.", "A partly filled 5f shell has several states in r²SCAN, and a calculation can end in one that is up to 0.1 eV per atom above the lowest, with another gap and another ranking of the magnetic orders.", "The ground state's moments on uranium are the spins alone, without the orbital moments that spin–orbit coupling brings. The real moments on uranium, and their order, may be quite different, or they may vanish.", "r²SCAN puts the filled 5f levels of uranium too high and the empty ones too low, so the real gap may be much wider than r²SCAN's.", "r²SCAN+rVV10 can choose the wrong magnetic order, or give one to a crystal that really has none."], "caution": "Some of these results are doubtful; see the notes after them.", "values": {"band_gap_eV": 1.08, "gap_type": "direct", "valence_top_at": "zone-boundary point k = (0, 0.5, 1)", "conduction_bottom_at": "zone-boundary point k = (0, 0.5, 1)", "least_direct_gap_eV": 1.08, "band_gap_with_spin_orbit_eV": null}, "structure": {"cell": {"a": 4.448, "c": 24.988}, "sites": [["Rb", "3a", 0, 0, 0], ["U", "3a", 0, 0, 0.1782], ["Te", "3a", 0, 0, 0.77], ["Se", "3a", 0, 0, 0.5731]], "relaxed_in": "r²SCAN+rVV10", "starting_structure": "a calculated one from the Alexandria database"}, "ground_state": {"method": "r²SCAN+rVV10", "program": "dft", "energy_above_hull_meV_per_atom": 28, "band_gap_eV": 0.21, "band_gap_with_spin_orbit_eV": 0.0, "magnetic_order": "ferromagnetic", "kind_of_order_is_decided_in_this_method": false}, "notes_on_the_results": {"notes": ["Both edges belong to the majority spin.", "HSE06's state is the lower of two that were found with the d or f orbitals filled differently, by 143 meV per atom.", "The remaining notes are on the crystal's structure and ground state.", "The magnetic order is undecided, since the lowest states are too close to rank with confidence."]}, "run_times": {"this_property": ["HSE06 single point with band energies, 2 runs (4 atoms, 50 k-points, bands at 3 k-points, spin-polarised): 49 s to 1.9 min each on 16 vCPUs.", "PBEsol+U single point, 2 runs (4 atoms, 25 k-points, spin-polarised): 7 to 33 s each on 4 vCPUs (Intel Xeon).", "PBEsol+U search for the lowest filling of the orbitals (4 atoms, 25 k-points, spin-polarised, light settings): 16 s on 4 vCPUs (AMD EPYC).", "Together these used 48 vCPU-minutes."]}}